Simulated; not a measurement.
{"formula": "Ca4Si2O7F2", "space_group": "P2_1/c", "property": "dielectric response", "method": {"name": "r²SCAN perturbation theory, at 0 K", "program": "dft", "known_error": "In our tests against measurements, in r²SCAN, electronic permittivities of main-group and closed-shell compounds were typically 4% too high (65 crystals), and static ones under 20 were 4% off (85, mostly measured at room temperature)."}, "notes": ["The indices and the reflectance, at normal incidence, hold well below the gap and above the vibrations, and the polarisability is by Clausius and Mossotti's relation. A single permittivity is a mean over directions, and the single index and the reflectance follow from the mean electronic permittivity. The principal indices are listed lowest first, and the birefringence is their spread.", "Tensors have x along a and y in the plane of a and b, and a Born tensor is that of the atom at its site's listed position, with a row for each direction of the field. An element's sites are numbered in the structure's order.", "The listed frequencies are harmonic, at Γ and transverse, with each degenerate set given once. Stability away from Γ wasn't calculated.", "The remaining notes are on the crystal's structure and ground state.", "The gap in r²SCAN is typically 20 to 30% too narrow, by our tests."], "values": {"static_permittivity": 8.43, "electronic_permittivity": 2.65, "ionic_permittivity": 5.78, "refractive_index": 1.63, "principal_refractive_indices": [1.624, 1.628, 1.633], "birefringence": 0.009, "reflectance_below_the_gap": 0.057, "electronic_polarisability_Å3_per_formula_unit": 17.2, "static_permittivity_tensor": [[8.59, 0, -0.17], [0, 7.81, 0], [-0.17, 0, 8.89]], "electronic_permittivity_tensor": [[2.64, 0, 0.01], [0, 2.65, 0], [0.01, 0, 2.66]], "born_charges_e": [{"site": "Ca1", "mean": 2.41, "tensor": [[2.63, 0.01, 0.06], [0, 2.46, 0.08], [0.04, 0.07, 2.14]]}, {"site": "Ca2", "mean": 2.37, "tensor": [[2.45, -0.01, 0.05], [-0.02, 2.33, 0.05], [0.04, -0.02, 2.34]]}, {"site": "Ca3", "mean": 2.36, "tensor": [[2.24, 0, -0.03], [-0.02, 2.34, 0], [-0.01, 0.02, 2.51]]}, {"site": "Ca4", "mean": 2.33, "tensor": [[2.29, 0.02, -0.03], [0.01, 2.5, 0], [0, -0.04, 2.2]]}, {"site": "Si1", "mean": 2.92, "tensor": [[2.82, 0.14, -0.03], [0.08, 2.82, -0.09], [-0.03, -0.06, 3.11]]}, {"site": "Si2", "mean": 2.93, "tensor": [[2.81, 0.14, 0.04], [0.08, 2.84, 0.05], [0.02, 0.08, 3.13]]}, {"site": "O1", "mean": -1.81, "tensor": [[-1.71, 0.17, -0.36], [0.13, -1.53, 0.2], [-0.27, 0.23, -2.21]]}, {"site": "O2", "mean": -1.8, "tensor": [[-1.62, -0.13, 0.03], [-0.08, -2.32, 0.18], [0.02, 0.17, -1.46]]}, {"site": "O3", "mean": -1.84, "tensor": [[-1.68, -0.22, 0.26], [-0.16, -1.84, 0.29], [0.18, 0.26, -2.02]]}, {"site": "O4", "mean": -1.84, "tensor": [[-1.71, -0.26, -0.3], [-0.2, -1.85, -0.34], [-0.21, -0.31, -1.95]]}, {"site": "O5", "mean": -1.79, "tensor": [[-1.59, -0.13, -0.05], [-0.07, -2.29, -0.18], [-0.03, -0.17, -1.47]]}, {"site": "O6", "mean": -1.83, "tensor": [[-1.63, 0.15, 0.31], [0.12, -1.52, -0.12], [0.22, -0.16, -2.33]]}, {"site": "O7", "mean": -1.9, "tensor": [[-2.93, 0.02, 0.05], [0.02, -1.32, 0.03], [0.05, 0.07, -1.44]]}, {"site": "F1", "mean": -1.26, "tensor": [[-1.23, -0.02, -0.01], [-0.01, -1.28, 0], [-0.01, -0.02, -1.27]]}, {"site": "F2", "mean": -1.27, "tensor": [[-1.16, -0.02, 0], [-0.01, -1.34, -0.02], [-0.01, 0.02, -1.3]]}], "infrared_active_frequencies_cm-1": [99, 104, 107, 117, 124, 124, 126, 140, 141, 145, 152, 157, 158, 163, 165, 167, 167, 174, 180, 199, 203, 210, 217, 220, 222, 222, 228, 235, 237, 240, 245, 248, 250, 258, 261, 264, 268, 271, 274, 279, 280, 288, 291, 298, 303, 306, 310, 327, 329, 336, 339, 341, 348, 360, 367, 371, 375, 391, 422, 435, 440, 463, 465, 481, 488, 502, 506, 526, 531, 546, 552, 645, 649, 842, 848, 906, 916, 948, 950, 965, 969, 982, 989, 1021, 1024, 1034, 1063], "permittivity_that_each_adds": [0.12, 0.0, 0.01, 0.0, 0.29, 0.26, 0.02, 0.27, 0.0, 0.0, 0.19, 0.0, 0.21, 0.04, 0.02, 0.1, 0.01, 0.01, 0.03, 0.01, 0.17, 0.01, 0.0, 0.17, 0.0, 0.17, 0.02, 0.03, 0.15, 0.49, 0.37, 0.0, 0.15, 0.04, 0.08, 0.12, 0.22, 0.02, 0.18, 0.08, 0.0, 0.0, 0.22, 0.11, 0.28, 0.02, 0.11, 0.0, 0.01, 0.1, 0.01, 0.01, 0.0, 0.0, 0.02, 0.0, 0.01, 0.01, 0.0, 0.01, 0.0, 0.25, 0.0, 0.03, 0.0, 0.0, 0.02, 0.0, 0.04, 0.03, 0.0, 0.0, 0.0, 0.0, 0.07, 0.0, 0.0, 0.01, 0.12, 0.0, 0.13, 0.0, 0.0, 0.0, 0.03, 0.01, 0.01], "other_optical_frequencies_cm-1": [79, 85, 97, 105, 111, 115, 118, 121, 128, 143, 144, 145, 156, 160, 160, 163, 165, 170, 171, 176, 188, 194, 197, 202, 210, 214, 216, 225, 232, 236, 236, 241, 243, 251, 253, 257, 261, 266, 266, 273, 283, 285, 289, 292, 294, 299, 302, 306, 315, 317, 332, 334, 337, 345, 348, 351, 357, 360, 368, 383, 406, 409, 435, 447, 463, 464, 481, 488, 503, 506, 535, 549, 550, 562, 650, 650, 841, 849, 909, 912, 947, 950, 968, 982, 985, 998, 1013, 1022, 1024, 1040], "highest_polar_longitudinal_frequency_cm-1": 1075}, "measured": ["Measured: refractive index 1.595 (cuspidine, at 589 nm, single listed index)."], "structure": {"cell": {"a": 7.524, "b": 10.527, "c": 10.88, "beta": 109.5}, "sites": [["Ca", "4e", 0.0296, 0.0847, 0.3159], ["Ca", "4e", 0.1639, 0.6326, 0.586], ["Ca", "4e", 0.3298, 0.1351, 0.9239], ["Ca", "4e", 0.4703, 0.5964, 0.2007], ["Si", "4e", 0.227, 0.194, 0.6326], ["Si", "4e", 0.3477, 0.6918, 0.8778], ["O", "4e", 0.0887, 0.2358, 0.4904], ["O", "4e", 0.2184, 0.0467, 0.67], ["O", "4e", 0.2291, 0.2187, 0.2559], ["O", "4e", 0.2209, 0.7195, 0.2599], ["O", "4e", 0.3024, 0.5447, 0.8374], ["O", "4e", 0.3612, 0.7324, 0.0242], ["O", "4e", 0.4363, 0.2292, 0.6209], ["F", "4e", 0.0748, -0.0005, 0.8968], ["F", "4e", 0.4274, 0.505, 0.6003]], "relaxed_in": "r²SCAN", "starting_structure": "a measured one from the Crystallography Open Database"}, "ground_state": {"method": "r²SCAN", "program": "dft", "energy_above_hull_meV_per_atom": 0, "magnetic_order": "none"}, "notes_on_the_results": {"notes": ["Of the 5.78 that the ions add to the mean permittivity, 0.49 comes from the vibration at 240 cm⁻¹ (kinetic energy 43% Ca, 27% O and 24% F). The lowest vibration that adds 0.1 or more is at 99 cm⁻¹ (55% O and 29% Ca), and adds 0.12. The polar vibrations' mean frequency, weighted by what each adds and taken over inverse squares, is 201 cm⁻¹.", "The lowest optical vibration's kinetic energy is 48% O and 41% Ca, and the highest one's 55% O and 45% Si.", "The structure's symmetry forbids piezoelectricity."]}, "run_times": {"this_property": ["r²SCAN DFPT Γ-point phonons, permittivity and Born charges with their ground state (60 atoms, 20 k-points, further k-points of its own for the field's response): 6.3 min on 16 vCPUs (AMD EPYC)."]}}